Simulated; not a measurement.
{"formula": "Ni21Ga2B6", "space_group": "Fm-3m", "property": "plasma frequency and Fermi velocity", "method": {"name": "r²SCAN", "program": "The DFT code and BoltzTraP2 26.3.1", "known_error": "In our tests on 28 metals, its plasma frequencies missed the measured ones by 13% in the median and were mostly too high, most of all in the magnets Fe and FeSn, at 1.7 and 2.6 times the measured."}, "notes": ["BoltzTraP2 interpolated the bands from 195 irreducible k-points. The sums over the Fermi surface are at 300 K, without spin–orbit coupling. The plasma frequency is Drude's, unscreened. All electrons are taken to have one mean free path λ, which isn't calculated. Correlations that make electrons heavier are left out.", "These are the figures of the magnetic order that is given, and can change much with that order.", "The remaining notes are on the crystal's structure and ground state.", "r²SCAN can give a metal moments that are too large, or that the real one lacks, and can choose the wrong order."], "values": {"plasma_frequency_eV": 2.84, "rms_fermi_velocity_1e5_m_per_s": 2.41, "resistivity_times_mean_free_path_1e-16_ohm_m2": 17.3, "spin_polarisation_of_current_percent": 11}, "structure": {"cell": {"a": 10.372}, "sites": [["Ni", "4a", 0, 0, 0], ["Ni", "32f", 0.3823, 0.3823, 0.3823], ["Ni", "48h", 0, 0.1686, 0.1686], ["Ga", "8c", 0.25, 0.25, 0.25], ["B", "24e", 0.2739, 0, 0]], "relaxed_in": "r²SCAN", "starting_structure": "a calculated one from the Materials Project"}, "ground_state": {"method": "r²SCAN", "program": "dft", "energy_above_hull_meV_per_atom": 0, "magnetic_order": "ferromagnetic"}, "notes_on_the_results": {"notes": ["The mean plasma frequency is 2.12 eV for the majority spin and 1.89 eV for the minority spin, which add in squares. In these sums the two spins have 0.15 and 0.36 states per eV and atom, with root-mean-square velocities of 3.28 and 1.92 × 10⁵ m/s. With one relaxation time, the current's spin polarisation is 11%, in favour of the majority spin."]}, "run_times": {"this_property": ["r²SCAN single point with band energies, 10 runs (29 atoms, 8×8×8 k-mesh, spin-polarised): from 38 s (bands at 20 k-points) to 2.2 min (bands at 160 k-points) on 16 vCPUs (AMD EPYC), summing to 14 min.", "BoltzTraP2, band interpolation and Boltzmann transport, 4 runs (29 atoms): from 7 s (32 bands, 20 irreducible k-points) to 11 s (35 bands, 195 irreducible k-points) on 4 vCPUs (Intel Xeon), summing to 35 s.", "Together these used 3.8 vCPU-hours."]}}